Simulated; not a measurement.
{"formula": "HfFe2Pd9", "space_group": "P4/mmm", "property": "electric field gradients and quadrupole couplings", "method": {"name": "r²SCAN", "program": "our DFT code", "known_error": "In our tests on 74 crystals, none a known magnet or with a U, 83 quadrupole couplings lay typically 10% from the measured ones, but small ones can be far off, and in four salts with nearly degenerate d orbitals Fe's Mössbauer splittings were mostly 1.6 to 3 times too large."}, "notes": ["The gradients are for atoms at rest. Vzz is the tensor's principal value of largest size. A coupling is the size of eQVzz/h, for the isotope's tabulated quadrupole moment Q (Stone, IAEA, INDC(NDS)-0833, 2021). A site's number counts its element's sites in the structure's order.", "Spin–orbit coupling is left out, which can move the gradients at and beside Hf. In our tests it moved some heavy elements' by next to nothing, and Bi's in Bi₂Se₃ by over half.", "The gradients are those of the magnetic state, whose order, uneven filling of the orbitals or slight distortion can give a site a gradient or an asymmetry that the structure's symmetry forbids. Where it makes a site's atoms differ, the largest is given. An NQR line leaves out the hyperfine field of that order, which would split it.", "The remaining notes are on the crystal's structure and ground state.", "r²SCAN puts the magnetic metals Cr, Fe and Co too low in energy beside many of their compounds, so one that has been made can seem unstable, most of all where that element is among its competing phases.", "r²SCAN can give a metal moments that are too large, or that the real one lacks, and can choose the wrong order."], "caution": "Some of these results are doubtful; see the notes after them.", "values": {"sites": {"Hf": {"Vzz_1e21_V_per_m2": -1.5, "asymmetry": 0.0, "Vzz_axis": "along c", "isotope": "177Hf", "quadrupole_coupling_size_MHz": 122, "highest_NQR_line_MHz": 26.2}, "Fe": {"Vzz_1e21_V_per_m2": 0.17, "asymmetry": 0.0}, "Pd1": {"Vzz_1e21_V_per_m2": -10.5, "asymmetry": 0.0, "isotope": "105Pd", "quadrupole_coupling_size_MHz": 168, "highest_NQR_line_MHz": 50.5}, "Pd2": {"Vzz_1e21_V_per_m2": -2.51, "asymmetry": 0.56, "isotope": "105Pd", "quadrupole_coupling_size_MHz": 40.1, "highest_NQR_line_MHz": 11.4}, "Pd3": {"Vzz_1e21_V_per_m2": -3.41, "asymmetry": 0.0, "isotope": "105Pd", "quadrupole_coupling_size_MHz": 54.5, "highest_NQR_line_MHz": 16.3}, "Pd4": {"Vzz_1e21_V_per_m2": -6.53, "asymmetry": 0.08, "isotope": "105Pd", "quadrupole_coupling_size_MHz": 104, "highest_NQR_line_MHz": 31.2}}}, "structure": {"cell": {"a": 3.913, "c": 11.678}, "sites": [["Hf", "1a", 0, 0, 0], ["Fe", "2g", 0, 0, 0.3391], ["Pd", "1c", 0.5, 0.5, 0], ["Pd", "2e", 0, 0.5, 0.5], ["Pd", "2h", 0.5, 0.5, 0.3358], ["Pd", "4i", 0, 0.5, 0.1723]], "relaxed_in": "r²SCAN", "starting_structure": "a calculated one from the Alexandria database"}, "ground_state": {"method": "r²SCAN", "program": "our DFT code", "energy_above_hull_meV_per_atom": 11, "magnetic_order": "ferromagnetic"}, "notes_on_the_results": {"notes": ["The gradient at Pd1, Pd2, Pd3 and Pd4 is what is left of large parts that cancel. In our repeats of gradients over 0.3 × 10²¹ V/m² that passed our other checks, our DFT code's and VASP's sizes differed by over a quarter at 3 of 36 sites of Pd and 12 of 55 of Pt.", "At Fe, Pd1, Pd2, Pd3 and Pd4, a coarser mesh of k-points may change the gradient by up to a quarter, or by 0.04 × 10²¹ V/m² where it is small."]}, "run_times": {"this_property": ["Our DFT code, r²SCAN single point with electric field gradients, 2 runs (12 atoms, spin-polarised): 37 s (486 k-points) and 60 s (1,024 k-points) on 16 vCPUs (AMD EPYC)."]}}